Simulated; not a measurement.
{"formula": "Bi4Ti3O12", "space_group": "Cc", "property": "band gap", "method": {"name": "HSE06, without phonons or spin–orbit coupling, but for the values that name the coupling", "program": "dft", "known_error": "In our tests on 25 oxides of early transition metals to which it gave 2 to 4 eV, HSE06 missed the measured gap, mostly an edge of absorption, by 0.4 eV on average, and was usually too wide."}, "notes": ["The change that spin–orbit coupling makes to the gap is from HSE06 made self-consistent with it.", "HSE06's band edges weren't searched for again with the coupling, so its gap with that may really be narrower.", "Coordinates of k are in the reciprocal axes of the conventional cell."], "caution": "The crystal's structure or ground state is in some doubt; see the notes after the results.", "structure": {"cell": {"a": 33.182, "b": 5.397, "c": 5.457, "beta": 90.08}, "sites": [["Bi", "4a", 0, 0.2411, 0], ["Bi", "4a", 0.0768, 0.2506, 0.4926], ["Bi", "4a", 0.2231, 0.2552, 0.474], ["Bi", "4a", 0.3564, 0.2501, 0.4682], ["Ti", "4a", 0.161, 0.2487, 0.9239], ["Ti", "4a", 0.2917, 0.2468, 0.9266], ["Ti", "4a", 0.4182, 0.2478, 0.921], ["O", "4a", 0.0394, 0.4969, 0.2196], ["O", "4a", 0.0395, 0.0021, 0.7149], ["O", "4a", 0.1088, 0.2155, 0.9177], ["O", "4a", 0.1687, 0.4665, 0.6263], ["O", "4a", 0.1787, 0.0148, 0.1738], ["O", "4a", 0.234, 0.3142, 0.879], ["O", "4a", 0.2844, 0.0405, 0.6053], ["O", "4a", 0.3014, 0.4702, 0.1718], ["O", "4a", 0.3503, 0.1766, 0.8757], ["O", "4a", 0.4014, 0.4706, 0.1771], ["O", "4a", 0.4148, 0.0499, 0.6033], ["O", "4a", 0.471, 0.301, 0.9094]], "relaxed_in": "r²SCAN", "starting_structure": "a calculated one from the Materials Project"}, "values": {"band_gap_eV": 3.79, "gap_type": "indirect", "valence_top_at": "zone-boundary point k = (0.5, 0.5, −0.5)", "conduction_bottom_at": "Γ", "least_direct_gap_eV": 3.92, "least_direct_gap_at": "Γ", "band_gap_with_spin_orbit_eV": 3.31, "least_direct_gap_with_spin_orbit_eV": 3.46}, "measured": ["Measured on Bi4Ti3O12 (phase not stated): band gap 2.9 eV.", "Measured on Bi4Ti3O12 (phase not stated): band gap 3.1 eV."], "ground_state": {"method": "r²SCAN", "program": "dft", "energy_above_hull_meV_per_atom": 0, "band_gap_eV": 2.76, "band_gap_with_spin_orbit_eV": 2.56, "magnetic_order": "none"}, "notes_on_the_results": {"notes": ["The remaining notes are on the crystal's structure and ground state.", "The ground state's band edges weren't searched for again with spin–orbit coupling, so its gap with that may be too wide."]}, "run_times": {"this_property": ["HSE06 single point with band energies, 2 runs (38 atoms): 70 s (9 k-points, bands at 2 k-points) and 2.0 min (25 k-points, bands at 4 k-points) on 16 vCPUs (AMD EPYC).", "HSE06+SOC single point with band energies (38 atoms, 9 k-points, bands at 2 k-points): 19 min on 8 vCPUs (AMD EPYC).", "Together these used 3.3 vCPU-hours."]}}